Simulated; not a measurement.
{"formula": "MnZrSe3", "space_group": "C2/m", "property": "lattice thermal conductivity", "of": {"temperature_K": 300}, "method": {"name": "the phonons' Boltzmann equation with three-phonon, four-phonon and isotope scattering but none by spins, and wave-like tunnelling between branches, on forces from r²SCAN", "program": "The DFT code, phono3py 4.13 and FourPhonon 1.3, with our own scripts for the force constants", "known_error": "In our test of r²SCAN near 300 K on 7 crystals with such strongly damped phonons, it was typically a factor of 1.4 from the measured value, and mostly too low. None of those was a metal or a magnet, or held hydrogen."}, "notes": ["The crystal is taken as perfectly ordered, and any mixing of its elements on one kind of site, as in a solid solution, would usually lower the conductivity, and greatly if their masses differ widely.", "The conductivity is a mean over directions, for the perfect lattice as it is at 0 K, whether or not that survives to this temperature.", "The force constants were fitted to the forces in 70 randomly displaced supercells, with Born charges found by perturbation theory with PBEsol+U, on the crystal as relaxed in that, with a U of 3.9 eV on Mn.", "The strongest bonds set the cubic forces' share, which says little of a loosely held atom.", "The carriers' medians are weighted by the heat that each mode carries, and that of the free path needn't be the product of the other two. These medians follow whichever modes still carry the heat, so more scattering can raise them.", "Branches are counted from the lowest at each wavevector.", "The phonons' mesh has 810 wavevectors, and a listed mode's share of the heat is that of all its equivalent wavevectors together. The modes nearest Γ also stand for the longer waves that the mesh misses, so their shares, and those of the lowest frequencies, depend on the mesh.", "Tunnelling between branches is in the conductivity, and is left out of the shares of the heat and of the medians.", "An element's sites are numbered in the order in which the structure lists them.", "The heat capacity and the diffusivity too are the vibrations' alone.", "Wavevectors q are in the reciprocal axes of the conventional cell.", "The remaining notes are on the crystal's structure and ground state.", "r²SCAN can choose the wrong magnetic order, or give one to a crystal that really has none."], "caution": "Some of these results are doubtful; see the notes after them.", "values": {"conductivity_W_per_m_K": 1.2, "conductivity_by_axis_W_per_m_K": {"a": 1.3, "b": 1.0, "c": 1.3}, "principal_conductivities_W_per_m_K": [1.0, 1.2, 1.4], "isotopically_pure_conductivity_W_per_m_K": 1.2, "conductivity_in_100_nm_grains_W_per_m_K": 0.92, "conductivity_by_axis_within_one_100_nm_grain_W_per_m_K": {"a": 1.1, "b": 0.76, "c": 0.98}, "frequency_below_which_heat_is_carried_in_100_nm_grains_cm-1": {"50%": 40, "90%": 119}, "percent_of_heat_by_the_lowest_three_branches_in_100_nm_grains": 70, "lattice_thermal_diffusivity_mm2_per_s": 0.74, "isochoric_heat_capacity_MJ_per_m3_K": 1.63, "heat_carriers": {"median_free_path_nm": 19, "median_speed_km_per_s": 2.0, "median_lifetime_ps": 9.4, "percent_of_heat_capacity_that_carries_half_the_heat": 0.51}, "frequency_below_which_heat_is_carried_cm-1": {"50%": 31, "90%": 101}, "percent_of_heat_by_frequency_cm-1": {"0 to 20": 25, "20 to 40": 38, "40 to 60": 17, "60 to 80": 6, "80 to 100": 4, "100 to 120": 3, "120 to 140": 1, "140 to 160": 1, "over 160": 5}, "percent_of_heat_by_branch": {"1": 26, "2": 25, "3": 28, "4": 2, "5": 1, "6": 1, "7 to 30": 17}, "modes_that_carry_the_most_heat": [{"branch": 3, "at": "q = (0, 1/5, 0)", "equivalent_wavevectors": 2, "frequency_cm-1": 19, "speed_km_per_s": 3.3, "lifetime_ps": 71, "percent_of_heat": 6.2}, {"branch": 3, "at": "q = (0, 0, 1/9)", "equivalent_wavevectors": 2, "frequency_cm-1": 25, "speed_km_per_s": 4.1, "lifetime_ps": 39, "percent_of_heat": 5.2}, {"branch": 3, "at": "q = (1/9, 0, 0)", "equivalent_wavevectors": 2, "frequency_cm-1": 25, "speed_km_per_s": 4.1, "lifetime_ps": 33, "percent_of_heat": 4.5}, {"branch": 2, "at": "q = (1/9, 0, −1/9)", "equivalent_wavevectors": 2, "frequency_cm-1": 16, "speed_km_per_s": 2.2, "lifetime_ps": 100, "percent_of_heat": 4.2}, {"branch": 1, "at": "q = (1/9, 0, −1/9)", "equivalent_wavevectors": 2, "frequency_cm-1": 14, "speed_km_per_s": 2.0, "lifetime_ps": 88, "percent_of_heat": 2.8}, {"branch": 1, "at": "q = (0, 1/5, 1/9)", "equivalent_wavevectors": 4, "frequency_cm-1": 18, "speed_km_per_s": 2.1, "lifetime_ps": 40, "percent_of_heat": 2.5}, {"branch": 3, "at": "q = (1/9, 1/5, 0)", "equivalent_wavevectors": 4, "frequency_cm-1": 31, "speed_km_per_s": 3.7, "lifetime_ps": 11, "percent_of_heat": 2.1}, {"branch": 3, "at": "q = (0, 1/5, 1/9)", "equivalent_wavevectors": 4, "frequency_cm-1": 30, "speed_km_per_s": 3.6, "lifetime_ps": 9.6, "percent_of_heat": 1.7}], "heat_capacity_weighted_anharmonic_linewidth_percent_of_frequency": 6.2, "cubic_forces_at_classical_thermal_displacements_percent_of_harmonic": 22, "four_phonon_percent_of_heat_carrying_phonons_scattering": 14, "tunnelling_percent_of_conductivity": 20}, "structure": {"cell": {"a": 6.604, "b": 11.887, "c": 6.619, "beta": 109.81}, "sites": [["Mn", "4g", 0, 0.1636, 0], ["Zr", "4h", 0, 0.3391, 0.5], ["Se", "4i", 0.2522, 0, 0.2524], ["Se", "8j", 0.2459, 0.3201, 0.2496]], "relaxed_in": "r²SCAN", "starting_structure": "a calculated one from the Alexandria database"}, "ground_state": {"method": "r²SCAN", "program": "dft", "energy_above_hull_meV_per_atom": 85, "magnetic_order": "antiferromagnetic"}, "notes_on_the_results": {"notes": ["The direction of the lowest principal value lies along b.", "The forces are those of the antiferromagnetic state that was calculated, at 0 K. Its spins then have less symmetry than the crystal, so the fit averages the force constants over their domains, and misses the harmonic forces by 1.0%. Heat that the spins carry is left out, and so is their scattering of phonons. That scattering would lower the lattice's part, above all where the spins are disordered. In our test at 300 K, MnF₂, MnO and MnTe, and NiO and Fe₂O₃ with a U, came out at 0.7 to 1.4 times their measured conductivities, but Cr₂O₃ at 3.4 times.", "The conductivity would be 14% higher without four-phonon scattering, and unchanged in the relaxation-time approximation.", "Our own correction for the longest sound waves, which phono3py's mesh samples poorly, gives 13% of the conductivity.", "The grains' walls are taken to scatter every phonon. The conductivity in grains includes 0.24 W/(m K) of tunnelling, which was calculated again with the walls' scattering added to the modes' widths. The values by axis within one grain include tunnelling.", "Tunnelling isn't calculated again for the mean values without four-phonon scattering and with one isotope of each element, but is held at 0.24 W/(m K).", "By the fitted force constants, the lowest optical mode at Γ is 54 cm⁻¹, with 98% of its kinetic energy on Se (93% on Se1); and the lowest mode of the waves that double the cell, at q = (1/2, 1/2, 1/2), is 36 cm⁻¹, with 74% of its kinetic energy on Se (43% on Se1 and 31% on Se2), 15% on Zr and 11% on Mn. Under 40 cm⁻¹ the fit can be off by tens of cm⁻¹, and can hide a weak instability. A mode can be low because its atoms are heavy, so these shares needn't show which atom is held most loosely.", "At 300 K its phonons are strongly damped. Heat then also shifts their frequencies, which is left out, and can change the value by a third or more.", "A separate calculation of its harmonic spectrum, by frozen waves, found no imaginary mode at its own wavevectors.", "The remaining notes are on the crystal's structure and ground state.", "Without a U, the gap in r²SCAN of a compound with moments on an open d shell can be several times too narrow."]}, "run_times": {"this_property": ["Drawing of randomly displaced supercells: 3 s on 4 vCPUs (Intel Xeon).", "r²SCAN single point, 74 runs (spin-polarised): from 25 s (60 atoms, 6 k-points) to 3.3 min (100 atoms, 6 k-points) on 16 vCPUs, summing to 98 min.", "PBEsol+U single point, 3 runs (20 atoms, spin-polarised): from 11 s (12 k-points, light settings) to 36 s (24 k-points) on 4 vCPUs (Intel Xeon), summing to 61 s.", "PBEsol+U single point, 2 runs (20 atoms, 96 k-points, spin-polarised): 16 to 60 s each on 16 vCPUs.", "PBEsol+U relaxation (20 atoms, 50 k-points, spin-polarised, 6 steps): 34 s on 16 vCPUs (Intel Xeon).", "PBEsol+U search for the lowest filling of the orbitals (20 atoms, 8 k-points, spin-polarised, light settings): 27 s on 4 vCPUs (Intel Xeon).", "PBEsol+U single point with band energies, 2 runs (20 atoms, 96 k-points, spin-polarised): 50 s (bands at 8 k-points) and 83 s (bands at 132 k-points) on 16 vCPUs (Intel Xeon).", "PBEsol+U DFPT permittivity and Born charges with their ground state (20 atoms, 96 k-points, further k-points of its own for the field's response, spin-polarised): 9.6 min on 16 vCPUs (Intel Xeon).", "phono3py and FourPhonon, phonon Boltzmann transport with three-phonon scattering and randomly sampled four-phonon processes, after a fit of force constants to given forces (10 atoms, 810 three-phonon q-points): 5.5 min on 16 vCPUs (Intel Xeon).", "Together these used 31 vCPU-hours."]}}